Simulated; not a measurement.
{"formula": "TbB4", "space_group": "P4/mbm", "property": "relaxed structure and ground state", "method": {"name": "vdW-DF-cx", "program": "VASP 6.6.1", "in_general": "The crystal is relaxed with density functional theory in VASP, a plane-wave PAW code, using vdW-DF-cx, a nonlocal van der Waals functional, with spin. DFT starts from a learned potential's guess (PET-MAD or PET-OMat) where that lies near the starting structure, and from the starting structure too where the guess goes far. A few collinear magnetic orders are tried wherever a moment survives, and the relaxation keeps the starting symmetry unless such an order lowers it. All this is at 0 K, for perfectly ordered crystals, without zero-point energy, spin–orbit coupling or a Hubbard U. VASP gives the energies, forces and stresses, and our own optimiser moves the atoms and the cell, with the stress corrected for the finite cutoff.", "caveats": ["Holding 4f in the core can leave false steps in formation energy against La and Lu, which keep it in the valence. We haven't measured them in vdW-DF-cx. A frozen 4f shell overstates the lanthanides' contraction. In our r²SCAN tests against measured cells, insulators' volumes were typically 2% too large with Pr or Nd and 1 to 2% too small with Dy to Tm, against 0.5% too large with Y, La or Lu.", "Our PAW files hold the 4f electrons of Tb in the core, as those of a trivalent ion, so its 4f moments and levels are left out unless a method treats that shell by name."]}, "notes": ["Tb is calculated as trivalent, with its 4f electrons held in the core, so their moment and levels are left out.", "Holding 4f in the core can leave false steps in formation energy against La and Lu, which keep it in the valence. We haven't measured them in vdW-DF-cx. A frozen 4f shell overstates the lanthanides' contraction. In our r²SCAN tests against measured cells, insulators' volumes were typically 2% too large with Pr or Nd and 1 to 2% too small with Dy to Tm, against 0.5% too large with Y, La or Lu."], "structure": {"cell": {"a": 7.099, "c": 4.014}, "sites": [["Tb", "4g", 0.1828, 0.6828, 0], ["B", "4e", 0, 0, 0.2028], ["B", "4h", 0.4131, 0.9131, 0.5], ["B", "8j", 0.0388, 0.1766, 0.5]], "relaxed_in": "vdW-DF-cx", "starting_structure": "a measured one from the Crystallography Open Database", "before_relaxation": {"space_group": "P4/mbm", "cell": {"a": 7.12, "c": 4.031}, "sites": [["Tb", "4g", 0.183, 0.683, 0], ["B", "4e", 0, 0, 0.207], ["B", "4h", 0.418, 0.918, 0.5], ["B", "8j", 0.044, 0.176, 0.5]]}}, "values": {"volume_Å3_per_atom": 10.12, "density_g_per_cm3": 6.64, "formation_energy_eV_per_atom": -0.644, "band_gap_eV": 0.0, "magnetic_order_without_4f_moments": "none"}, "measured": ["Measured at an unlisted temperature: a = 7.120 Å and c = 4.031 Å (Elf et al., Solid State Communications, 1981; COD 1511519). The relaxed volume is 1.0% smaller. In the measured cell, the relaxed fractional coordinates put every atom within 0.05 Å of its measured place."], "notes_on_the_results": {"notes": ["Relaxed TbB₄: space group P4/mbm, 20 atoms in the primitive cell, 10.12 Å³ per atom, 6.64 g/cm³", "Neighbours: Tb has 18 B at 2.72 to 3.06 Å and 5 Tb (1 at 3.67 and 4 at 3.68 Å). B1 has 5 B (1 at 1.63 and 4 at 1.75 Å) and 4 Tb at 2.72 Å. B2 has 3 B (2 at 1.71 and 1 at 1.75 Å) and 6 Tb (4 at 2.86 and 2 at 3.06 Å). B3 has 5 B (1 at 1.71, 2 at 1.75 and 2 at 1.82 Å) and 4 Tb (2 at 2.74 and 2 at 2.82 Å).", "Formation energy: −0.644 eV per atom, from hcp Tb (space group P6_3/mmc) and α-rhombohedral B (space group R-3m).", "Magnetism: no moments survive from a start with parallel spins. Tb's 4f moment is left out, since its 4f electrons are held in the core.", "Band gap (vdW-DF-cx): none, so it is a metal. Its electrons could fill whole bands, but these overlap the next by at least 0.84 eV. The density of states at the Fermi level, averaged over about 0.1 eV, is 0.10 per eV per atom."]}, "run_times": {"this_calculation": ["VASP, vdW-DF-cx single point, 2 runs (20 atoms): 27 s (24 k-points, spin-polarised, light settings) and 52 s (216 k-points) on 32 vCPUs.", "The learned potential PET-OMat, finite-difference Hessian to precondition DFT's relaxation, 2 runs (20 atoms): 14 s each on 4 vCPUs (AMD EPYC).", "VASP, vdW-DF-cx relaxation, 2 runs (20 atoms, 3 steps): 93 s (90 k-points) and 3.3 min (216 k-points) on 32 vCPUs (AMD EPYC).", "VASP, vdW-DF-cx single point with band energies (20 atoms, 216 k-points, bands at 69 k-points): 72 s on 32 vCPUs (AMD EPYC).", "Together these used 4.0 vCPU-hours."]}}